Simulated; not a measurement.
{"series": "The resistivity of foreign atoms on the Si site of NiSi2", "what_changes": "the foreign element", "about": "These values are gathered from the members' own records, and the series may have further members that aren't given here. A pair of members is compared in the methods that have both. The methods disagree on it if two put it in opposite orders, each by more than any stated margin, and it's otherwise too close to tell if one is within that margin. Signs are counted likewise. A percentage is null where the mean size is within the margin. Agreement between methods doesn't show that they're right.", "quantities": [{"quantity": "the added resistivity in the dilute limit, in µΩ·cm per at.%, as a mean over directions", "methods_and_checks": ["The cold residual resistivity of a lone relaxed defect, by plane-wave PAW DFT, with no spin–orbit coupling. This method passed its lab check on elemental metals. The main method differed from the measured residual resistivities of 67 solutes and vacancies, in 12 elemental metals, by 30% on average, where our limit for passing is 35%. The 6 vacancies were off by a factor of 1.6 on average (5 too high), and the 12 solutes in cobalt by a factor of 1.6 on average (11 too low). The worst was a magnetic solute, too low by a factor of 4.9 in r²SCAN, but within a quarter in three other functionals. The main method differed from 6 less certain values, among them Ru's only two, by a factor of 2.3 on average. We found no measurement for Rh, Ir or a compound."], "agreement": {"margin": 0.1}}]}